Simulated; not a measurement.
{"formula": "K", "space_group": "Im-3m", "property": "a first look at the mean thermal expansion and, from orthorhombic up, each axis's", "method": {"name": "quasi-harmonic phonons in a learned potential, starting from the crystal as relaxed in r²SCAN", "program": "the learned potential PET-OMat", "settings": {"potential": "PET-OMat"}, "in_general": "The potential, not DFT, relaxes the crystal, whose phonons are calculated with it pulled and pushed. Grüneisen's relation gives the expansion, at the volume of 0 K. A potential's phonons can change erratically with strain. Which axis expands most is often wrong. The potential gives the forces and stresses. Our own scripts relax the crystal and take its compliance and force constants by finite differences, phonopy interpolates those, and the scripts sum over the modes."}, "structure": {"cell": {"a": 5.346}, "sites": [["K", "2a", 0, 0, 0]], "relaxed_in": "r²SCAN", "starting_structure": "a measured one from the Crystallography Open Database"}, "values": {"mean_linear_thermal_expansion_at_300_K_by_a_learned_potential_in_10⁻⁶/K": null, "mean_linear_thermal_expansion_from_300_to_1000_K_by_a_learned_potential_in_10⁻⁶/K": null, "mean_Grüneisen_parameter_at_300_K_by_a_learned_potential": null, "thermal_pressure_coefficient_at_300_K_by_a_learned_potential_in_MPa/K": null, "Reuss_bulk_modulus_at_300_K_by_a_learned_potential_in_GPa": null, "heat_capacity_at_constant_pressure_at_300_K_by_a_learned_potential_in_J/(K·mol_of_atoms)": null, "thermal_expansion_along_a_at_300_K_by_a_learned_potential_in_10⁻⁶/K": null, "thermal_expansion_along_b_at_300_K_by_a_learned_potential_in_10⁻⁶/K": null, "thermal_expansion_along_c_at_300_K_by_a_learned_potential_in_10⁻⁶/K": null}, "notes_on_the_results": {"notes": ["Thermal expansion, quasi-harmonic to first order, in the learned potential PET-OMat, which learned PBE: not settled, since on a structure that the potential relaxed and DFT didn't, the crystal's phonons, averaged over its pulls and pushes, have an imaginary mode of 10i cm⁻¹ at q = (0.50, 0.50, 0.03). It may be unstable, or turn so under a slight strain, but a potential can also invent such a mode. Here q is in the reciprocal axes of the conventional cell."]}, "run_times": {"this_calculation": ["The learned potential PET-OMat, relaxation (1 atom): 10 s on 4 vCPUs (Intel Xeon).", "The learned potential PET-OMat, relaxation, and quasi-harmonic phonons in supercells (1-atom unit cell): 16 s on 4 vCPUs (Intel Xeon).", "Together these used 1.7 vCPU-minutes."]}}